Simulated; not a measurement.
{"formula": "TlBS3", "space_group": "P2_1/c", "property": "Bader charges", "method": {"name": "r²SCAN, with Bader's analysis of the density", "program": "our DFT code", "known_error": "In our tests on over 100 crystals, our DFT code's and VASP's mean charges of an element differed by 0.01 e in the median, and by about 0.3 e at most, in perchlorates, where our DFT code's match a calculation with all the electrons."}, "notes": ["Sites are numbered by element in the order of the structure's list, and are given only where an element's atoms differ by 0.05 e or more.", "A Bader charge is not an oxidation state: in a salt it's usually smaller, and in an alloy it also counts how the atoms share the space.", "Our own script averages the atoms' charges, and gives any maximum of the density on a bond between two like atoms of a non-metal or metalloid to those atoms.", "The values leave out spin–orbit coupling.", "The remaining notes are on the crystal's structure and ground state.", "The gap in r²SCAN is typically 20 to 30% too narrow, by our tests.", "With spin–orbit coupling a gap in r²SCAN is usually too narrow, so it needn't be nearer the real one than the gap without."], "values": {"mean_charges_e": {"Tl": 0.68, "B": 1.63, "S": -0.77}, "charges_of_unlike_sites_e": {"S1": -1.14, "S2": -0.61, "S3": -0.57}, "mean_basin_volumes_Å3": {"Tl": 31.1, "B": 3.6, "S": 25.2}}, "structure": {"cell": {"a": 6.954, "b": 11.937, "c": 5.796, "beta": 113.43}, "sites": [["Tl", "4e", 0.2485, 0.087, 0.2737], ["B", "4e", 0.1997, 0.7298, 0.1416], ["S", "4e", 0.0347, 0.6967, 0.7973], ["S", "4e", 0.31, 0.5962, 0.3299], ["S", "4e", 0.4441, 0.6816, 0.6694]], "relaxed_in": "r²SCAN", "starting_structure": "a measured one from the Crystallography Open Database"}, "ground_state": {"method": "r²SCAN", "program": "our DFT code", "energy_above_hull_meV_per_atom": 8, "magnetic_order": "none"}, "run_times": {"this_property": ["Our DFT code, r²SCAN single point with Bader charges (20 atoms, 96 k-points): 18 s on 16 vCPUs (AMD EPYC)."]}}